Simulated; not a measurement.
{"formula": "Ca3Hf3TaN8", "space_group": "R-3m", "property": "orbital make-up of the electronic states", "method": {"name": "r²SCAN, with Löwdin's projections of the states", "program": "our DFT code", "known_error": "In our tests on 61 crystals, our DFT code and VASP agreed within 0.05 eV on a centre and 1 point on a share nine times in ten, but another choice of orbitals often changes a share by 10 to 60% of itself, and typically moves a centre by 0.1 eV, or by 0.3 for an early metal's d and 0.7 for a metal's p."}, "notes": ["Our DFT code projects the states on free atoms' orbitals, made orthogonal by Löwdin's method, and our own script averages over energy, so counts and shares are approximate.", "A shell's centre is the mean energy of the middle 80% of its filled states, over all its element's atoms, and its marks are the means around their 10% and 90% points. Its count includes its share of the bonds, so a formally empty shell has one too.", "What a shell has below the lowest energy that is counted, as in the 2s bands of N, O and F, is left out, so its count can be short.", "Energies are from the Fermi level, and states are counted down to −12 eV. A shell may have gaps between its marks, so its centre is a mean and needn't be a level. Weight in a distant band can pull a mark far out, and the centre too.", "Densities of states are of both spins, and are converged to about 5%, except beside narrow peaks and in dips. Those at the Fermi level are averaged over about 0.1 eV, so beside a steep edge they take in its tail.", "The rest of the states lies in shells that aren't named, such as most elements' outer s, or in no orbital, as between the atoms. Most metals' empty p shells aren't projected on, so their neighbours' counts and shares take in part of that weight.", "The empty d shell of Ca is projected on for the shares, and not for the counts.", "The d shell of Ca is wide enough to take in part of the neighbours' states, so its weight at the Fermi level can be too high.", "These states are calculated without spin–orbit coupling, which would split Hf 5d and Ta 5d."], "caution": "The crystal's structure or ground state is in some doubt; see the notes after the results.", "values": {"filled_shells": {"Hf 5d": {"electrons_per_atom": 2.0, "centre_eV": -2.79, "lower_mark_eV": -4.2, "upper_mark_eV": -1.3}, "Ta 5d": {"electrons_per_atom": 2.7, "centre_eV": -3.32, "lower_mark_eV": -4.5, "upper_mark_eV": -1.9}, "N 2p": {"electrons_per_atom": 4.3, "centre_eV": -2.12, "lower_mark_eV": -3.9, "upper_mark_eV": -0.5}}, "states_at_the_fermi_level_per_eV_per_atom": 0.22, "mean_states_per_eV_per_atom_in_ranges_from_the_fermi_level": {"−1.5 to 0 eV": 0.61, "−0.3 to 0 eV": 0.38, "0 to 0.3 eV": 0.21, "0 to 1.5 eV": 0.045}, "shares_at_the_fermi_level_percent": {"N 2p": 88, "Ca 3d": 4, "Hf 5d": 3, "Ta 5d": 1, "the rest": 4}, "states_at_the_fermi_level_per_eV_per_atom_of_its_element": {"Ca 3d": 0.042, "Hf 5d": 0.036, "Ta 5d": 0.029, "N 2p": 0.37}}, "structure": {"cell": {"a": 6.459, "c": 16.851}, "sites": [["Ca", "9d", 0.5, 0, 0.5], ["Hf", "9e", 0.5, 0, 0], ["Ta", "3a", 0, 0, 0], ["N", "6c", 0, 0, 0.2624], ["N", "18h", 0.1591, 0.8409, 0.0667]], "relaxed_in": "r²SCAN", "starting_structure": "a calculated one from the Alexandria database"}, "ground_state": {"method": "r²SCAN", "program": "our DFT code", "energy_above_hull_meV_per_atom": 111, "magnetic_order": "ferromagnetic", "kind_of_order_is_decided_in_this_method": false}, "notes_on_the_results": {"notes": ["Within 1.5 eV of the Fermi level the density of states, per eV and atom and averaged over about 0.1 eV, is highest (0.82) at −0.65 eV. Unaveraged, it is under 0.002, as in a gap or a very light band, from about +0.43 to +1.43 eV.", "The remaining notes are on the crystal's structure and ground state.", "The magnetic order is undecided, since no order with opposed spins was tried. DFT often gives a metal weak moments that the real one lacks, so this one's may not be real.", "The ground state's Fermi level lies about 0.5 eV below a gap of about 0.9 eV, with 1 hole between them for every 15 atoms."]}, "run_times": {"this_property": ["Our DFT code, r²SCAN single point with density of states, 2 runs (15 atoms, 7×7×7 k-mesh, 13×13×13 k-mesh for the density of states, spin-polarised): 70 to 98 s each on 16 vCPUs (Intel Xeon).", "Of these, the runs added for the analysis of the shells (methods run: r²SCAN) used 19 vCPU-minutes.", "Of these, the runs added for the analysis of the Fermi level (methods run: r²SCAN) used 26 vCPU-minutes.", "A calculation may also rest on runs that weren't added for it."]}}